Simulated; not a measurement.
{"formula": "Sr2CoCuP2", "space_group": "P-6m2", "property": "altermagnetism and spin splitting", "method": {"name": "r²SCAN", "program": "dft", "known_error": "Its classing of a given order agreed with a second analysis for all 137 antiferromagnets in our tests, so it is as sure as the calculated order and structure."}, "notes": ["The remaining notes are on the crystal's structure and ground state.", "r²SCAN puts the magnetic metals Cr, Fe and Co too low in energy beside many of their compounds, so one that has been made can seem unstable, most of all where that element is among its competing phases.", "r²SCAN can give a metal moments that are too large, or that the real one lacks, and can choose the wrong order."], "caution": "The crystal's structure or ground state is in some doubt; see the notes after the results.", "values": {"is_altermagnet": false, "largest_spin_moment_within_a_sphere_μB": 1.65}, "structure": {"cell": {"a": 4.074, "c": 8.673}, "sites": [["Sr", "2g", 0, 0, 0.2527], ["Co", "1c", "1/3", "2/3", 0], ["Cu", "1f", "2/3", "1/3", 0.5], ["P", "1d", "1/3", "2/3", 0.5], ["P", "1e", "2/3", "1/3", 0]], "relaxed_in": "r²SCAN", "starting_structure": "a calculated one from the Open Quantum Materials Database"}, "ground_state": {"method": "r²SCAN", "program": "dft", "energy_above_hull_meV_per_atom": 84, "magnetic_order": "antiferromagnetic"}, "notes_on_the_results": {"notes": ["In the calculated order, spins are opposed in 2/3 of the Co–Co pairs at 4.07 Å. The real crystal's pattern can be another.", "It isn't an altermagnet, since a translation takes one spin's atoms to the other's, which makes the two spins' bands the same at every k-point. None of the orders that were searched is one.", "The remaining notes are on the crystal's structure and ground state.", "In its magnetic order, a distortion strains the crystal by up to 0.2% and shifts atoms by up to 0.07 Å, which is averaged out in the structure that is given.", "The ground state's bands, in r²SCAN, touch or overlap only slightly, and that functional can close a real gap."]}}